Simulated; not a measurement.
{"formula": "La3OS3", "space_group": "Pnma", "property": "relaxed structure and formation energy", "method": {"name": "r²SCAN", "program": "dft", "known_error": "On compounds other than oxides and halides in our tests, it missed measured formation enthalpies by 0.06 eV per atom and volumes by 1.6% on average. Its competing phases and elements may have used any of our builds. Put on one zero, their energies agreed within 0.13 meV per atom in nine of ten, but about one magnetic run in fifty ended in another state."}, "notes": ["A learned potential took the relaxation's first steps, and DFT finished it. No distortion of lower symmetry was looked for, except any that an order of spins or orbitals brings, so the crystal may be unstable against one.", "The hull is built from a list of measured and predicted phases of these elements, in the same method. Most of those were relaxed by a learned potential and then loosely by DFT, which in a few left the potential's cell as it was.", "A label such as La1 counts that element's sites, in the structure's order.", "The formation energy is relative to double hcp La, O₂ molecules and orthorhombic S₈.", "Our list of phases has no other structure of this formula, so none was compared.", "r²SCAN can choose the wrong magnetic order, or give one to a crystal that really has none."], "caution": "Some of these results are doubtful; see the notes after them.", "structure": {"cell": {"a": 11.89, "b": 4.118, "c": 13.247}, "sites": [["La", "4c", 0.033, 0.25, 0.1556], ["La", "4c", 0.1078, 0.25, 0.6097], ["La", "4c", 0.2435, 0.25, 0.8727], ["O", "4c", 0.0515, 0.25, 0.8035], ["S", "4c", 0.068, 0.25, 0.3878], ["S", "4c", 0.2708, 0.25, 0.216], ["S", "4c", 0.3529, 0.25, 0.5077]], "relaxed_in": "r²SCAN", "before_relaxation": {"source": "a calculated one from the Alexandria database", "space_group": "Pnma", "cell": {"a": 11.903, "b": 4.114, "c": 13.206}, "sites": [["La", "4c", 0.0352, 0.25, 0.1543], ["La", "4c", 0.1029, 0.25, 0.6114], ["La", "4c", 0.242, 0.25, 0.8709], ["O", "4c", 0.0506, 0.25, 0.8034], ["S", "4c", 0.0705, 0.25, 0.3878], ["S", "4c", 0.272, 0.25, 0.2138], ["S", "4c", 0.3521, 0.25, 0.5073]]}}, "values": {"formation_energy_eV_per_atom": -2.811, "energy_above_hull_meV_per_atom": 25, "cohesive_energy_eV_per_atom": 6.17, "band_gap_eV": 0.07, "gap_is_direct": false, "least_direct_gap_eV": 0.29, "density_g_per_cm3": 5.42, "volume_Å3_per_atom": 23.16, "magnetic_order": "antiferromagnetic", "kind_of_order_is_decided_in_this_method": true, "net_moment_μB_per_formula_unit": 0.0, "dimensions_of_bonding": 3, "is_polar": false, "nearest_neighbours_Å": {"La–O": 2.35, "La–S": 2.88}, "neighbours": {"La1": "2 O at 2.35 Å (122° apart) and 5 S at 2.94 to 3.15 Å [1 more S at 3.55 Å]", "La2 and La3": "1 O at 2.46 to 2.65 Å and 6 S at 2.88 to 3.21 Å", "O": "4 La (2 at 2.35, 1 at 2.46 and 1 at 2.65 Å)", "S1": "6 La at 2.93 to 3.10 Å", "S2": "5 La (2 at 2.88, 2 at 2.93 and 1 at 2.94 Å)", "S3": "6 La at 2.96 to 3.21 Å"}, "shortest_distances_of_other_pairs_Å": {"La–La": 3.84}, "lowest_mixture_of_other_formulas": [{"formula": "La2OS2", "space_group": "P2_1/c", "share_of_atoms": 0.714, "formation_energy_eV_per_atom": -2.997, "structure_is_from": "the Materials Project"}, {"formula": "LaS", "space_group": "Fm-3m", "share_of_atoms": 0.286, "formation_energy_eV_per_atom": -2.435, "structure_is_from": "the Materials Project"}], "energy_above_that_mixture_meV_per_atom": 25}, "notes_on_the_results": {"notes": ["Through its 2 O and 5 S, La1 shares edges with 13 La, and corners with 4 La. Through its 1 O and 6 S, La2 shares a face with 1 La, edges with 11 La, and corners with 6 La. Through its 1 O and 6 S, La3 shares faces with 3 La, edges with 8 La, and corners with 6 La.", "The band gap is indirect, from a point near k = (0, 0.1, 0) to a point near k = (0.46, 0, 0.49). The least direct gap lies at a point near k = (0.46, 0, 0.49). Here k is in the reciprocal axes of the conventional cell.", "In r²SCAN, a gap as narrow as this crystal's is often half the real one, or less."]}, "run_times": {"relaxation_and_ground_state": ["The learned potential PET-MAD, first guess at the structure, which DFT may not use (28 atoms): 14 s on 4 vCPUs (AMD EPYC).", "r²SCAN single point (28 atoms, 20 k-points, spin-polarised): 75 s on 4 vCPUs (Intel Xeon).", "r²SCAN single point, 13 runs: from 16 s (28 atoms, 48 k-points, light settings) to 2.1 min (28 atoms, 48 k-points, spin-polarised, light settings) on 16 vCPUs, summing to 9.8 min.", "r²SCAN relaxation, 2 runs (28 atoms, 72 k-points): 55 s (5 steps) and 1.7 min (spin-polarised, 6 steps) on 16 vCPUs.", "r²SCAN single point with band energies, 6 runs (28 atoms, 72 k-points, spin-polarised): from 71 s (bands at 29 k-points) to 2.3 min (bands at 17 k-points) on 16 vCPUs, summing to 10 min.", "Together these used 6.1 vCPU-hours."]}}